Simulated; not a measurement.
{"formula": "NiC6N2H4Br2", "space_group": "Pmc2_1", "property": "refractive index and optical absorption", "method": {"name": "r²SCAN+rVV10 by independent particles, moved to HSE06's gap, without excitons, local fields, phonons or spin–orbit coupling", "program": "dft", "known_error": "We have no test on magnets, and in our tests on 54 other crystals with direct gaps over 1.2 eV, it missed the refractive index measured below the gap by 3% on average."}, "notes": ["In a magnet one shift for all transitions is crude, and those within an ion's own shell, which colour many such crystals, are missing. Local fields would lower the index and the absorption most for light polarised perpendicular to its layers. In our tests on four layered semiconductors, that index less the one within the layers was 0.2 to 0.6 too high, so a large birefringence may be half the real one, and a small one many times too small or of the wrong sign.", "The onsets share the error of HSE06's gap. In our tests on 44 magnetic insulators of 3d metals, HSE06 missed the measured gap, mostly an edge of absorption, by 0.7 eV on average, and was usually too wide.", "Coordinates of k are in the reciprocal axes of the conventional cell.", "The remaining notes are on the crystal's structure and ground state.", "Without a U, the gap in r²SCAN+rVV10 of a compound with moments on an open d shell can be several times too narrow.", "r²SCAN+rVV10 can choose the wrong magnetic order, or give one to a crystal that really has none."], "caution": "The crystal's structure or ground state is in some doubt; see the notes after the results.", "values": {"refractive_index_at_long_wavelengths": 1.91, "electronic_permittivity": 3.66, "refractive_index_at_589_nm": 1.99, "refractive_index_at_589_nm_by_polarisation": {"along a": 1.82, "along b": 2.02, "along c": 2.13}, "birefringence_at_long_wavelengths": 0.273, "birefringence_at_589_nm": 0.31, "abbe_number": 14, "onset_of_direct_absorption_at_1_per_μm_eV": 3.19, "onset_above_band_gap_eV": 0.43, "onset_of_direct_absorption_at_10_per_μm_eV": 3.74, "direct_absorption_at_589_nm_per_μm": 0, "efficiency_of_an_ideal_solar_cell_0.5_μm_thick_by_direct_absorption_percent": 2.2}, "structure": {"cell": {"a": 3.682, "b": 7.131, "c": 15.83}, "sites": [["Ni", "2a", 0, 0.101, 0], ["C", "2a", 0, 0.1426, 0.3364], ["C", "2a", 0, 0.1591, 0.1841], ["C", "2a", 0, 0.2517, 0.2617], ["C", "2a", 0, 0.4394, 0.1123], ["C", "2a", 0, 0.448, 0.2637], ["C", "2a", 0, 0.459, 0.6872], ["N", "2a", 0, 0.0492, 0.3958], ["N", "2a", 0, 0.2512, 0.1108], ["H", "2a", 0, 0.0078, 0.1807], ["H", "2a", 0, 0.3077, 0.684], ["H", "2a", 0, 0.4772, 0.8233], ["H", "2a", 0, 0.4906, 0.5517], ["Br", "2b", 0.5, 0.1172, 0.5569], ["Br", "2b", 0.5, 0.311, 0.9386]], "relaxed_in": "r²SCAN+rVV10", "starting_structure": "a measured one from the Crystallography Open Database"}, "ground_state": {"method": "r²SCAN+rVV10", "program": "dft", "energy_above_hull_meV_per_atom": 246, "magnetic_order": "ferromagnetic", "kind_of_order_is_decided_in_this_method": false}, "notes_on_the_results": {"notes": ["Every transition is moved up by 0.94 eV, which makes the least direct gap 3.18 eV, as in HSE06. The band gap in HSE06 is 2.77 eV, and without a phonon or the flip of a spin nothing is absorbed between the two.", "The transition across r²SCAN+rVV10's least direct gap, at a point near k = (0.5, 0.2, 0), is weak: its Kane energy 2|p|²/m is 0.21 eV, as a mean over polarisations (0.00 along a, 0.15 along b and 0.47 along c). The first transition at that point whose mean Kane energy is 1 eV or more lies 1.86 eV higher.", "Some polarisation reaches 1 per μm at 3.18 eV, and at 3.49 eV all of them do, a spread of 0.32 eV. By axis, it is first reached at 3.49 eV along a, 3.20 eV along b and 3.18 eV along c.", "Up to 10 eV, the mean ε₂, smoothed, has 7 peaks, of which the lowest in energy and the most prominent are 3.7 at 4.5 eV, 3.1 at 6.5 eV, 2.9 at 7.1 eV and 3.1 at 9.8 eV.", "Sunlight (AM1.5G) offers 3.4 mA/cm² above the band gap of 2.77 eV, of which a film 500 nm thick on a mirror, with no reflection at its front, absorbs 1.0 by direct transitions. With only the radiative loss of a perfect absorber with that gap, a film's efficiency would be 2.2%.", "The remaining notes are on the crystal's structure and ground state.", "The magnetic order is undecided, since the lowest states are too close to rank with confidence."]}, "run_times": {"this_property": ["HSE06 single point with band energies (30 atoms, 24 k-points, bands at 8 k-points, spin-polarised): 2.4 min on 16 vCPUs (AMD EPYC).", "r²SCAN+rVV10 single point with independent-particle optics, 2 runs (30 atoms, 128 k-points, spin-polarised): 2.0 min (1 k-point for the optics, 53 empty bands) and 13 min (100 empty bands) on 16 vCPUs (AMD EPYC).", "Together these used 4.6 vCPU-hours."]}}